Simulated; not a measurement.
{"conductor": "Ru (hcp)", "boundary": "(11-21)[1-100] symmetric tilt boundary", "disorientation_deg": 35, "guest": "Sn", "series": ["The resistance that guests add to the (11-21)[1-100] symmetric tilt boundary of Ru (hcp)", "The resistance that Sn adds to conductors' grain boundaries"], "method": "Landauer transmission at zero bias between two semi-infinite perfect crystals, from plane-wave PAW DFT in our DFT code, in r²SCAN, PBEsol and LAK (the meta-GGA of Lebeda, Aschebrock and Kümmel), all on one structure. The junction's potential comes from a slab of 77 atoms, with about 15 Å or more of each crystal, k-points that span 38 Å or more, a Gaussian smearing of 0.1 eV and no search for lower electronic states. Each crystal's potential comes from a bulk run of its own. The plane waves fade out smoothly around 450 eV in r²SCAN, 360 eV in PBEsol and 570 eV in LAK. The conductance per area, G, is averaged over the electrons' energies at 300 K, with the atoms at rest, and is summed over 644 inequivalent k-points in r²SCAN, which the program refined. With G₁ and G₂ the perfect crystals' ballistic conductances, the specific resistance is 1/G − (1/G₁ + 1/G₂)/2, a formula that takes the arriving electrons' directions to be randomised. 1 fΩ m² is 10⁻¹⁵ Ω m². Those sizes and methods are of the cell with 4.77 guests per nm². The clean boundary has the same cutoffs, in its own repeat.", "structure_found_by": "The clean boundary is flat, ordered and at 0 K. 2,897 trials on interatomic potentials, ranked by the learned potential PET-MAD, proposed its forms. r²SCAN relaxed the best in a periodic bicrystal, whose boundaries are about 13 Å apart, and this is the lowest that ended soundly, or the simplest that ties with it. It was then set between two perfect crystals at r²SCAN's lattice, which were held at the offset of that bicrystal's grains, and r²SCAN relaxed the 20 Å between them again, in a slab with about 7 Å or more of each. At 1.19 guests per nm², a learned potential proposed the guest's sites, r²SCAN relaxed 6 of them, and the lowest sound one was taken. Each denser cell starts from that site in a smaller repeat, with no new search, so it needn't be the lowest form at its coverage, and whether it would form wasn't calculated. Every cell was relaxed as a bicrystal with guests at one of its two boundaries, whose grains could part and slide, and then between perfect crystals as the clean one was. The guests are an ordered array, and not a random one. The dilute guest had no moment over 0.1 μB, so no cell has spin.", "tests": "On 15 ordered grain boundaries in 11 conductors, 25 Å of each crystal in the slab changed the resistance by at most 0.5%. Relaxing a region about 10 Å thicker around each of those boundaries changed its resistance by at most 2%. As a second code, SIESTA with TBtrans repeated 200 of our smaller ordered boundaries in PBEsol, on the same structures and by the same formula. Of those, 95 had a guest, and 183 were drawn at random. It gave no result on 2 more. Our DFT code's whole resistance differed from SIESTA's by a median 1.3%, and by at most 20%. In seven null tests, in which the guest was the host's own atom in a shaken supercell, the resistance came within 1.5% of the clean boundary's, and our margin for a real change is twice that. Without the refined run, what the guests add in the main method moved by a median 0.2% of the clean boundary's resistance, and by at most 3%, in 51 cells of 19 cases. A null test at copper's coherent twin was then 3.6% off, so without that run the margin is 7% at a boundary that reflects under a tenth.", "lab_check": "We found no usable measurement of what a known amount of an impurity adds to a boundary's resistance. On elemental metals' clean boundaries this method missed its lab check, as in earlier studies, since real polycrystals resisted up to several times as much.", "the_dilute_site": {"about": "In r²SCAN, PBEsol and RPBE, on r²SCAN's structures, scaled to each method's lattice, at a fixed length and at 0 K. A negative energy favours the boundary over the guest's lowest site in the bulk. In 20 tests, twice the area moved such an energy by about 0.04 eV on average (3 to 6% of the mean size), and by 0.2 eV at most. The lab check above isn't of these energies.", "sort": "in place of Ru", "distance_from_the_boundary's_plane_A": 0.67, "segregation_energy_eV": {"r²SCAN": -0.53, "PBEsol": -0.55, "RPBE": -0.5}}, "by_coverage": [{"guests_per_nm2": 1.19, "guests'_spacing_along_their_rows_and_between_those_A": [9.4, 9.0], "doubts": ["Some of these results are doubtful; see the notes after them."], "results": {"r²SCAN": {"specific_resistance_fOhm_m2": 0.513, "conductance_per_fOhm_m2": 0.8684, "perfect_crystal's_ballistic_conductance_per_fOhm_m2": 1.57, "percent_of_channels_reflected": 44.5, "program's_estimate_of_the_k_sum's_error_in_the_conductance_percent": 0.9}, "PBEsol": {"specific_resistance_fOhm_m2": 0.515, "conductance_per_fOhm_m2": 0.8651, "perfect_crystal's_ballistic_conductance_per_fOhm_m2": 1.56, "percent_of_channels_reflected": 44.5, "program's_estimate_of_the_k_sum's_error_in_the_conductance_percent": 0.9}, "LAK": {"specific_resistance_fOhm_m2": 0.516, "conductance_per_fOhm_m2": 0.8668, "perfect_crystal's_ballistic_conductance_per_fOhm_m2": 1.57, "percent_of_channels_reflected": 44.7, "program's_estimate_of_the_k_sum's_error_in_the_conductance_percent": 0.8}}, "clean_boundary's_specific_resistance_fOhm_m2": {"r²SCAN": 0.396, "PBEsol": 0.398, "LAK": 0.398}, "added_resistance_fOhm_m2": {"r²SCAN": 0.117, "PBEsol": 0.117, "LAK": 0.118}, "added_as_percent_of_the_clean": {"r²SCAN": 30, "PBEsol": 30, "LAK": 30}, "agreement": "All 3 methods with a value have it raise the resistance, by 30%.", "in_r²SCAN": {"guest's_neighbours_within_1.25_times_its_shortest_bonds_A": {"Ru": [2.6, 2.63, 2.64, 2.71, 2.72, 2.73, 2.77, 2.78, 2.81, 2.83, 2.98, 3.18]}, "widening_over_the_clean_boundary_A": 0.04, "grains'_slide_from_the_start_A": 0.15, "largest_change_in_a_distance_under_3.5_A_from_the_start_A": 0.11, "guest's_Bader_charge_e": 0.61}, "notes_on_the_results": {"doubts": ["In r²SCAN and PBEsol and LAK this cell or the clean one lacks the second, refined self-consistent run, so their difference is less sure."]}}, {"guests_per_nm2": 2.39, "guests'_spacing_along_their_rows_and_between_those_A": [5.0, 8.3], "doubts": ["Some of these results are doubtful; see the notes after them."], "results": {"r²SCAN": {"specific_resistance_fOhm_m2": 0.559, "conductance_per_fOhm_m2": 0.8357, "perfect_crystal's_ballistic_conductance_per_fOhm_m2": 1.57, "percent_of_channels_reflected": 46.7, "program's_estimate_of_the_k_sum's_error_in_the_conductance_percent": 0.8}, "PBEsol": {"specific_resistance_fOhm_m2": 0.559, "conductance_per_fOhm_m2": 0.833, "perfect_crystal's_ballistic_conductance_per_fOhm_m2": 1.56, "percent_of_channels_reflected": 46.6, "program's_estimate_of_the_k_sum's_error_in_the_conductance_percent": 0.8}, "LAK": {"specific_resistance_fOhm_m2": 0.563, "conductance_per_fOhm_m2": 0.8335, "perfect_crystal's_ballistic_conductance_per_fOhm_m2": 1.57, "percent_of_channels_reflected": 47.0, "program's_estimate_of_the_k_sum's_error_in_the_conductance_percent": 0.8}}, "clean_boundary's_specific_resistance_fOhm_m2": {"r²SCAN": 0.396, "PBEsol": 0.398, "LAK": 0.398}, "added_resistance_fOhm_m2": {"r²SCAN": 0.163, "PBEsol": 0.162, "LAK": 0.166}, "added_as_percent_of_the_clean": {"r²SCAN": 41, "PBEsol": 41, "LAK": 42}, "agreement": "All 3 methods with a value have it raise the resistance, by 41% to 42%.", "in_r²SCAN": {"guest's_neighbours_within_1.25_times_its_shortest_bonds_A": {"Ru": [2.59, 2.59, 2.64, 2.69, 2.7, 2.72, 2.74, 2.78, 2.81, 2.85, 2.98, 3.17]}, "widening_over_the_clean_boundary_A": 0.07, "grains'_slide_from_the_start_A": 0.16, "largest_change_in_a_distance_under_3.5_A_from_the_start_A": 0.21, "guest's_Bader_charge_e": 0.64}, "notes_on_the_results": {"doubts": ["In r²SCAN and PBEsol and LAK this cell or the clean one lacks the second, refined self-consistent run, so their difference is less sure."]}}, {"guests_per_nm2": 4.77, "guests'_spacing_along_their_rows_and_between_those_A": [4.7, 4.5], "doubts": ["Some of these results are doubtful; see the notes after them."], "results": {"r²SCAN": {"specific_resistance_fOhm_m2": 0.705, "conductance_per_fOhm_m2": 0.7454, "perfect_crystal's_ballistic_conductance_per_fOhm_m2": 1.57, "percent_of_channels_reflected": 52.6, "program's_estimate_of_the_k_sum's_error_in_the_conductance_percent": 0.8}, "PBEsol": {"specific_resistance_fOhm_m2": 0.708, "conductance_per_fOhm_m2": 0.7421, "perfect_crystal's_ballistic_conductance_per_fOhm_m2": 1.56, "percent_of_channels_reflected": 52.5, "program's_estimate_of_the_k_sum's_error_in_the_conductance_percent": 0.8}, "LAK": {"specific_resistance_fOhm_m2": 0.712, "conductance_per_fOhm_m2": 0.7419, "perfect_crystal's_ballistic_conductance_per_fOhm_m2": 1.57, "percent_of_channels_reflected": 52.8, "program's_estimate_of_the_k_sum's_error_in_the_conductance_percent": 0.8}}, "clean_boundary's_specific_resistance_fOhm_m2": {"r²SCAN": 0.396, "PBEsol": 0.398, "LAK": 0.398}, "added_resistance_fOhm_m2": {"r²SCAN": 0.309, "PBEsol": 0.31, "LAK": 0.314}, "added_as_percent_of_the_clean": {"r²SCAN": 78, "PBEsol": 78, "LAK": 79}, "agreement": "All 3 methods with a value have it raise the resistance, by 78% to 79%.", "in_r²SCAN": {"guest's_neighbours_within_1.25_times_its_shortest_bonds_A": {"Ru": [2.55, 2.56, 2.61, 2.61, 2.66, 2.66, 2.83, 2.83, 2.89, 2.9, 2.99, 2.99]}, "widening_over_the_clean_boundary_A": 0.15, "grains'_slide_from_the_start_A": 0.44, "largest_change_in_a_distance_under_3.5_A_from_the_start_A": 0.54, "guest's_Bader_charge_e": 0.65}, "notes_on_the_results": {"doubts": ["From its start at the searched site the grains slid by 0.4 Å, and neighbours' distances changed by up to 0.5 Å. So the boundary has changed its form, and the added resistance includes that.", "In r²SCAN and PBEsol and LAK this cell or the clean one lacks the second, refined self-consistent run, so their difference is less sure."]}}], "the_boundary": {"about": "In r²SCAN, for the clean boundary in the periodic bicrystal. A bond joins atoms within 3.24 Å. An atom is disturbed if its neighbours lie, as a root mean square, over a tenth of the shortest bond from their places in either grain.", "lattice_constants_A": [2.704, 2.704, 4.262], "energy_J_m2": 0.995, "excess_volume_A3_per_A2": 0.05, "repeat's_area_A2": 20.9, "the_boundary's_plane_is": "no mirror or glide plane", "disturbed_atoms_per_nm2": 23.9, "net_bonds_missing_per_nm2": 0.0, "shortest_distances_A": {"bicrystal": {"Ru–Ru": 2.52}, "bulk": {"Ru–Ru": 2.64}}}, "structure_at_4.77_guests_per_nm2": {"guest's_place_among_the_atoms_between_counted_from_0": 14, "repeat_in_the_plane_A": [[4.6836, 0.0, 0.0], [-2.3418, 4.4716, 0.0]], "lower_crystal": {"fills_the_heights_below_A": 2.922, "vectors_A": [[4.6836, 0.0, 0.0], [-2.3418, 4.4716, 0.0], [-2.3418, 0.4088, 1.2888]], "atoms_A": [["Ru", 0.969, 1.972, 5.822], ["Ru", 2.53, -0.059, 6.466]]}, "atoms_between_A": [["Ru", 0.965, 1.156, 3.247], ["Ru", 0.184, 3.599, 3.894], ["Ru", 3.308, 1.566, 4.536], ["Ru", 2.53, 4.005, 5.179], ["Ru", 0.969, 1.976, 5.822], ["Ru", 0.185, 4.417, 6.462], ["Ru", 3.305, 2.387, 7.112], ["Ru", 0.186, 0.357, 7.756], ["Ru", 0.967, 2.801, 8.41], ["Ru", 2.528, 0.771, 9.061], ["Ru", -1.338, 3.204, 9.647], ["Ru", 0.131, 1.172, 10.336], ["Ru", 1.005, 3.56, 10.942], ["Ru", 2.534, 1.606, 11.63], ["Sn", -1.083, 3.928, 12.37], ["Ru", -0.009, 1.614, 13.111], ["Ru", 1.515, 3.572, 13.802], ["Ru", 2.39, 1.182, 14.405], ["Ru", -0.826, 3.213, 15.095], ["Ru", -0.007, 0.783, 15.682], ["Ru", 1.552, 2.812, 16.332], ["Ru", 2.334, 0.37, 16.985], ["Ru", -0.784, 2.4, 17.628], ["Ru", 2.335, 4.429, 18.279], ["Ru", 1.552, 1.986, 18.922], ["Ru", -0.01, 4.016, 19.565], ["Ru", -0.789, 1.577, 20.208], ["Ru", 2.335, 3.61, 20.848], ["Ru", 1.554, 1.17, 21.494], ["Ru", -0.009, 3.201, 22.141], ["Ru", 3.897, 0.758, 22.786]], "upper_crystal": {"fills_the_heights_above_A": 23.108, "vectors_A": [[-4.6836, 0.0, 0.0], [2.3418, -4.4716, 0.0], [2.3418, -0.4088, 1.2888]], "atoms_A": [["Ru", 3.894, -2.488, 18.92], ["Ru", 2.333, -0.456, 19.564]]}}, "run_times": ["r²SCAN relaxation between two leads, in our DFT code (53 atoms): 9 s on one H200.", "r²SCAN relaxation of a bicrystal and its third vector, in our DFT code, 2 runs (80 to 160 atoms): 143 to 252 s each on 32 vCPUs (AMD EPYC, Intel Xeon).", "r²SCAN relaxation of a bicrystal and its third vector, in our DFT code, 2 runs (80 to 160 atoms): 14 to 18 s each on one H200.", "r²SCAN relaxation between two leads, in our DFT code, 3 runs (53 to 212 atoms): 76 to 1,103 s each on 32 vCPUs (AMD EPYC, Intel Xeon).", "r²SCAN transmission in our DFT code, 3 runs (77 to 308 atoms): 441 to 9,187 s each on 32 vCPUs (AMD EPYC, AMD EPYC 9755, Intel Xeon).", "PBEsol transmission in our DFT code, 4 runs (77 to 308 atoms): 643 to 9,172 s each on 32 vCPUs (Intel Xeon).", "LAK transmission in our DFT code, 4 runs (77 to 308 atoms): 670 to 14,889 s each on 32 vCPUs (AMD EPYC, AMD EPYC 9755, Intel Xeon).", "r²SCAN transmission in our DFT code (77 atoms): 71 s on one H100.", "r²SCAN relaxation of a bicrystal and its third vector, in our DFT code, 2 runs (40 atoms): 38 to 84 s each on 16 vCPUs (AMD EPYC)."]}